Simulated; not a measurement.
{"formula": "V3CoNi4", "space_group": "I4/mmm", "property": "magnetic ground state among collinear orders", "method": {"name": "r²SCAN", "program": "dft", "known_error": "On metals of V to Ni other than oxides and halides in our tests, it told rightly whether a magnet has a net moment or is an antiferromagnet in 82 of 96, made strong magnets' net moments 14% too large on average, and gave moments to 13 of 22 that have no magnetic order. Its competing phases and elements may have used any of our builds. Put on one zero, their energies agreed within 0.13 meV per atom in nine of ten, but about one magnetic run in fifty ended in another state."}, "notes": ["The moments are spins alone, and a site's is that within a sphere whose radius is about 0.4 of its atom's shortest bond.", "A label such as V1 counts that element's sites, in the structure's order.", "The polarisation is averaged over about 0.1 eV.", "Moments that are too large can reverse the polarisation's sign, as they do in iron.", "r²SCAN puts the magnetic metals Cr, Fe and Co too low in energy beside many of their compounds, so one that has been made can seem unstable, most of all where that element is among its competing phases.", "In our tests r²SCAN made most magnetic metals' net moments too large, a few by over half. A weak moment can be several times too large, and even a large one may not be real."], "caution": "Some of these results are doubtful; see the notes after them.", "structure": {"cell": {"a": 3.496, "c": 14.782}, "sites": [["V", "2a", 0, 0, 0], ["V", "4e", 0, 0, 0.2529], ["Co", "2b", 0, 0, 0.5], ["Ni", "8g", 0, 0.5, 0.1212]], "relaxed_in": "r²SCAN", "starting_structure": "a calculated one from the Alexandria database"}, "values": {"magnetic_order": "ferrimagnetic", "kind_of_order_is_decided_in_this_method": true, "net_moment_μB_per_formula_unit": 2.27, "magnetisation_T": 0.29, "site_moments_μB": {"V1": -0.58, "V2": 0.2, "Co": 1.55, "Ni": 0.29}, "spin_polarisation_at_fermi_level_percent": 2, "list_of_orders": [{"order": "the ground state's order (spins opposed in all of the Co–V1 pairs at 2.47 Å, none of the Co–Co pairs at 3.50 Å and all of the Co–V1 pairs at 7.39 Å)", "energy_meV_per_magnetic_atom": 0}, {"order": "spins opposed in all of the Co–V1 pairs at 2.47 Å, none of the Co–Co pairs at 3.50 Å and none of the Co–V1 pairs at 7.39 Å", "energy_meV_per_magnetic_atom": 14.6}, {"order": "spins opposed in half of the Co–Co pairs at 3.50 Å (no moment on V)", "energy_meV_per_magnetic_atom": 16.7}]}, "ground_state": {"method": "r²SCAN", "program": "dft", "energy_above_hull_meV_per_atom": 52}, "notes_on_the_results": {"notes": ["By their coarse meshes of k-points, the list's energies can be several meV off.", "Spins are opposed in all of the Co–V1 pairs at 2.47 Å and in none of the Co–Co pairs at 3.50 Å.", "This is the lowest state found from ten collinear starts. The list's distances and energies, per magnetic atom, are from rougher runs with fewer k-points, on the structure relaxed from parallel spins. Some spins of a parallel start turned over by themselves, so there is no relaxed parallel state to compare with. The list leaves out further states, from +40 up. The atoms that count as magnetic here are 1/3 of the V and all of the Co."]}}